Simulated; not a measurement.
{"formula": "Mo2O2(PO4)(P2O7)", "space_group": "P-1", "property": "band gap", "method": {"name": "HSE06, without phonons or spin–orbit coupling", "program": "dft", "known_error": "In our one test on a magnet of a 4d or 5d metal HSE06's gap was about 2 eV wider than the measured one, and in 44 magnetic insulators of 3d metals it missed by 0.7 eV on average."}, "notes": ["Those differ slightly, which adds to the error of any difference between the runs, and can by itself fail a check.", "The least direct gap is taken within one spin.", "HSE06's band edges were sought on its k-mesh, at points where the ground state's bands lie at or near their edges, and where its own levels pointed to a narrower gap. So a place that symmetry doesn't fix is usually taken from those bands, and is only rough.", "An atomic sphere holds only a third to three quarters of a 4d or 5d ion's spin.", "Coordinates of k are in the reciprocal axes of the conventional cell.", "The remaining notes are on the crystal's structure and ground state.", "The gap in r²SCAN+U may be too narrow, but a U on Mo or W can also open a gap in a crystal that is really a metal.", "r²SCAN+U can choose the wrong magnetic order, or give one to a crystal that really has none.", "A U can give moments to a compound with one d electron that really has none, as it does the metal SrVO₃, and VO₂, whose ions really pair."], "caution": "Some of these results are doubtful; see the notes after them.", "values": {"band_gap_eV": 0.98, "gap_type": "indirect", "valence_top_at": "zone-boundary point k = (0, 0.5, 0.5)", "conduction_bottom_at": "near k = (0.3, 0.12, 0.38)", "least_direct_gap_eV": 1.06, "least_direct_gap_at": "zone-boundary point k = (0, 0, 0.5)", "sizes_of_the_largest_moments_within_atomic_spheres_μB": {"Mo": 0.41}}, "structure": {"cell": {"a": 6.343, "b": 6.905, "c": 12.435, "alpha": 81.47, "beta": 87.13, "gamma": 76.01}, "sites": [["Mo", "2i", 0.1939, 0.1721, 0.128], ["Mo", "2i", 0.2411, 0.1864, 0.6212], ["P", "2i", 0.1345, 0.3778, 0.3543], ["P", "2i", 0.2621, 0.9914, 0.8786], ["P", "2i", 0.2769, 0.7446, 0.3141], ["O", "2i", 0.0787, 0.8109, 0.3856], ["O", "2i", 0.0949, 0.5038, 0.6383], ["O", "2i", 0.105, 0.8526, 0.8756], ["O", "2i", 0.1413, 0.4178, 0.0832], ["O", "2i", 0.1614, 0.2131, 0.2783], ["O", "2i", 0.2193, 0.1679, 0.7892], ["O", "2i", 0.2413, 0.2767, 0.46], ["O", "2i", 0.2365, 0.0669, 0.9895], ["O", "2i", 0.2696, 0.8669, 0.2021], ["O", "2i", 0.282, 0.5195, 0.2936], ["O", "2i", 0.3296, 0.9389, 0.6251], ["O", "2i", 0.479, 0.7299, 0.377], ["O", "2i", 0.4925, 0.8546, 0.8717]], "relaxed_in": "r²SCAN+U (U = 2.7 eV on Mo)", "starting_structure": "a calculated one from the Alexandria database"}, "ground_state": {"method": "r²SCAN+U", "program": "dft", "energy_above_hull_meV_per_atom": 0, "band_gap_eV": 0.79, "magnetic_order": "ferromagnetic", "kind_of_order_is_decided_in_this_method": false}, "notes_on_the_results": {"notes": ["Both edges belong to the majority spin.", "HSE06 can hold up moments and open a false gap in a compound of a 4d or 5d metal that is really a metal, as many ruthenates and molybdates are.", "The remaining notes are on the crystal's structure and ground state.", "The magnetic order is undecided, since the lowest states are too close to rank with confidence.", "The gap depends on the order: in r²SCAN+U and on the same k-points, another state, with opposed spins and no net moment, has a gap that is 0.15 eV wider."]}, "run_times": {"this_property": ["HSE06 single point with band energies (36 atoms, 18 k-points, bands at 8 k-points, spin-polarised): 90 s on 32 vCPUs (AMD EPYC).", "PBEsol+U single point, 2 runs (36 atoms, 6 k-points, spin-polarised): 13 to 21 s each on 4 vCPUs (AMD EPYC).", "PBEsol+U search for the lowest filling of the orbitals (36 atoms, 6 k-points, spin-polarised, light settings): 2.2 min on 4 vCPUs (AMD EPYC).", "HSE06 single point with band energies (36 atoms, 18 k-points, bands at 8 k-points, spin-polarised): 6.6 min on 32 vCPUs (AMD EPYC).", "Together these used 4.5 vCPU-hours."]}}